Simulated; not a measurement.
{"subject": "Diffusion of one Cu adatom on Cu(100) with Sn in a quarter of its top layer", "series": ["Adatoms on Cu(100) with Sn in a quarter of its top layer, in which the adatom changes", "Cu adatoms on Cu(100), with a solute in a quarter of its top layer, in which the solute changes"], "substrate": "The cell has Cu₇₆Sn₄ and one adatom, in 10.07 × 10.07 Å at 90°, and is 22.6 Å high. It was cut from the fcc crystal (a = 3.561 Å in r²SCAN+rVV10), with close-packed rows along x, and its lowest 32 atoms are held. The added element's arrangement is a chosen model, p(2×2), and wasn't compared with others, such as mixed, clustered or misfitted ones. The clean slab was relaxed in each semilocal method, also from one random shake, which found nothing lower by over 0.02 eV. No other reconstruction was tried, whatever the real face does.", "method": {"r²SCAN+rVV10": "Plane-wave PAW in the DFT code, with a cutoff of 450 eV (the middle of a smooth one), 3 × 3 k-points centred on Γ, Gaussian smearing of 0.15 eV extrapolated to zero, and a dipole correction. Sites and saddles were run without spin, unless a test of each found a lower magnetic state. Each site and saddle is converged to 0.03 eV/Å on DFT's own forces, and each saddle's DFT curvature along its path is negative or nearly zero, unless a doubt says otherwise. Forces had an SCF tolerance of 1e-6 eV an atom, which is looser than the default. Each energy had the default, and the program's search for lower electronic states.", "PBEsol": "Converged in the same way at its own lattice constant (+0.1%), with a cutoff of 420 eV. Its points began at r²SCAN+rVV10's, and it had no search of its own for other sites or paths.", "RPBE": "Converged in the same way at its own lattice constant (+3.2%), with a cutoff of 420 eV. Its points began at r²SCAN+rVV10's, and it had no search of its own for other sites or paths.", "search": "The learned potential PET-MAD-S v1.6.0 and then PET-OMAD-S v1.0.0, corrected to this case's 58 r²SCAN+rVV10 points, proposed the structures. From 9 unlike places it found 3 sites and traced 43 paths between sites, and 24 exchanges with one surface atom, of which DFT followed the lowest if it came within about 0.6 eV of the hops. Every energy here is DFT's, but which sites a saddle joins, and the stability of each point in other directions, rest on that corrected potential.", "left_out": "The energies have no zero-point or thermal part, and no spin–orbit coupling. The cell is neutral, and the surface has no defects but those named."}, "known_errors": ["No measurement on a strained, capped, alloyed or partly covered metal was compared. Against 87 measured barriers on flat faces, mostly of metals, r²SCAN+rVV10's median error is 26% (0.08 eV), more often too high than too low, which misses our mark of 20%. Between cases that share an adatom or a substrate and differ by over 0.1 eV, it has the right order in 169 of 186 pairs, with a mean error of 47% of the mean difference. The measurements have errors too, and those of different laboratories sometimes differ severalfold. On the 67 that all three have, the median errors are 25% in r²SCAN+rVV10, 26% in PBEsol and 19% in RPBE.", "Against 26 measured adsorption energies of metal atoms, nearly all on metals, r²SCAN+rVV10's median error is 26% (0.53 eV; always guessing the measured median gives 15%), and it binds too strongly in 21. That misses our mark of 10%.", "A harder search from other starts, begun on another potential, was made for 24 random cases of this sort. It changed none of 31 barriers by over 0.03 eV, and 2 more had a value in only one of the searches. Rearranged structures are only met by chance, and it met one over 0.1 eV below the usual search's lowest in 1 of those cases. In one its lowest site was 1.6 eV (20%) higher.", "In 15 random cases on flat metals, two more layers with a finer k-mesh and more vacuum changed barriers by a mean of 0.01 eV (2% of their mean size) and at most 0.03 eV, and adsorption energies by a mean of 0.04 eV (1% or less of their mean size) and at most 0.14 eV. In 1 case the larger cell gave no barrier. In one more the two cells' lowest sites were unlike structures, 2.8 eV apart.", "In 11 random cases on flat metals, a wider cell changed barriers by a mean of 0.01 eV (3% of their mean size) and at most 0.07 eV, and adsorption energies by a mean of 0.04 eV (1% of their mean size) and at most 0.11 eV. In one more the two cells' lowest sites were unlike structures, 1.1 eV apart."], "meanings": "An adsorption energy is from the clean slab and the free atom, and is negative where the atom binds. A barrier for hopping is the highest saddle on the lowest route that was found from the adatom's lowest site to a copy of it, less that site's energy. A structure counts as rearranged, and not as a site, if an atom of the slab has left its place, or if the adatom lies over 2 Å below where it would touch the slab from above (by covalent radii).", "doubts": ["Some of these results are doubtful; see the notes after them."], "not_found": ["The barrier for exchange with a surface atom isn't given in r²SCAN+rVV10, PBEsol and RPBE, as r²SCAN+rVV10's lowest route slides a whole endless row of the surface, which only so small a cell allows. That route's top lies 0.37, 0.36 and 0.31 eV above the site.", "The barrier for hopping in the easiest direction isn't given in r²SCAN+rVV10, PBEsol and RPBE, as a structure that it uses has a whole endless row of the surface slid along, which only so small a cell allows.", "The adsorption energy isn't given in r²SCAN+rVV10, PBEsol and RPBE, as a structure that it uses has a whole endless row of the surface slid along, which only so small a cell allows."], "sites_and_saddles_in_r²SCAN+rVV10": {"lowest site": {"nearest_neighbours_A": "1 Cu at 2.34, 1 Cu at 2.41, 1 Cu at 2.42, 1 Sn at 2.53", "height_over_the_clean_slab's_outermost_atom_A": 1.07, "most_displaced_atom_of_the_slab": "Cu, by 1.27 Å, with its neighbours 1 Cu at 2.46, 1 Cu at 2.47, 1 Sn at 2.56, 1 Sn at 2.57, 1 Cu at 2.61, 2 Cu at 2.63, 1 Cu at 2.72 Å", "adatom's_Bader_charge_e": -0.02, "adatom's_Hirshfeld_moment_muB": 0.0, "change_in_the_work_function_eV": -0.14, "atoms_around_the_adatom_A": "Cu 0.00 0.00 0.00; Cu 1.16 1.21 -1.63; Cu -1.38 1.19 -1.58; Cu 1.07 -1.52 -1.55; Sn -1.52 -1.73 -1.05; Cu -0.16 -0.26 -3.32; Cu -0.12 3.48 -1.31; Sn 3.58 -1.52 -1.11; Cu 2.37 -0.24 -3.32; Cu -0.14 2.26 -3.45; Cu 3.67 1.19 -1.60"}, "saddle of the hop, whose barrier isn't given": {"energy_over_the_lowest_site_eV": 0.562, "place": "the site atop an atom", "nearest_neighbours_A": "1 Cu at 2.23", "height_over_the_clean_slab's_outermost_atom_A": 1.42, "most_displaced_atom_of_the_slab": "Cu, by 0.26 Å", "adatom's_Bader_charge_e": 0.03, "adatom's_Hirshfeld_moment_muB": 0.0, "change_in_the_work_function_eV": -0.24, "adatom's_rough_share_of_the_motion_along_the_path": 0.91, "atoms_around_the_adatom_A": "Cu 0.00 0.00 0.00; Cu 0.01 0.00 -2.23; Sn -2.45 0.00 -1.25; Sn 2.46 0.00 -1.24; Cu 0.02 -2.48 -1.96; Cu 0.02 2.48 -1.96; Cu -2.50 2.49 -1.97; Cu -2.51 -2.50 -1.97; Cu 2.54 2.49 -1.97; Cu 2.54 -2.49 -1.97; Cu -1.28 -1.28 -3.78; Cu -1.28 1.28 -3.78; Cu 1.31 1.27 -3.78; Cu 1.31 -1.28 -3.78"}, "saddle of the exchange, whose barrier isn't given": {"energy_over_the_lowest_site_eV": 0.373, "nearest_neighbours_A": "1 Cu at 2.28, 2 Cu at 2.34, 1 Sn at 2.68, 1 Sn at 2.70", "height_over_the_clean_slab's_outermost_atom_A": 0.72, "most_displaced_atom_of_the_slab": "Cu, by 2.09 Å, with its neighbours 1 Cu at 2.28, 2 Cu at 2.34, 1 Sn at 2.68, 1 Sn at 2.70 Å", "adatom's_Bader_charge_e": -0.07, "adatom's_Hirshfeld_moment_muB": 0.0, "change_in_the_work_function_eV": -0.03, "adatom's_rough_share_of_the_motion_along_the_path": 0.46, "atoms_around_the_adatom_A": "Cu 0.00 0.00 0.00; Cu 2.28 0.00 0.00; Cu -1.38 1.36 -1.30; Cu -1.45 -1.29 -1.30; Sn 1.14 -2.36 -0.59; Sn 1.14 2.38 -0.60; Cu -0.09 0.03 -2.95; Cu 2.37 0.03 -2.95; Cu -0.10 -2.47 -3.05; Cu -0.10 2.55 -3.06; Cu -2.64 0.05 -3.03; Cu 3.66 1.36 -1.30; Cu -1.17 -3.77 -1.25; Cu 3.73 -1.30 -1.31; Sn -3.89 1.31 -0.70"}, "other site 1": {"energy_over_the_lowest_site_eV": 0.002, "nearest_neighbours_A": "1 Cu at 2.34, 1 Cu at 2.41, 1 Cu at 2.43, 1 Sn at 2.53", "height_over_the_clean_slab's_outermost_atom_A": 1.06, "most_displaced_atom_of_the_slab": "Sn, by 1.33 Å, with its neighbours 1 Cu at 2.56, 1 Cu at 2.58, 2 Cu at 2.73, 1 Cu at 2.75, 1 Cu at 2.83, 1 Cu at 2.89, 1 Cu at 2.90 Å", "adatom's_Bader_charge_e": -0.02, "adatom's_Hirshfeld_moment_muB": 0.0, "change_in_the_work_function_eV": -0.15, "atoms_around_the_adatom_A": "Cu 0.00 0.00 0.00; Cu -1.19 1.19 -1.63; Cu 1.41 1.16 -1.57; Cu -1.10 -1.53 -1.54; Sn 1.48 -1.76 -1.04; Cu 0.14 -0.28 -3.30; Sn 0.09 3.45 -0.80; Sn -3.62 -1.54 -1.10; Cu -2.38 -0.26 -3.31; Cu 0.13 2.25 -3.42; Cu -3.66 1.17 -1.58"}}, "clean_surface": {"work_function_eV": {"r²SCAN+rVV10": 4.59, "PBEsol": 4.51, "RPBE": 4.26}, "top_layer's_d_band_centre_from_the_Fermi_level_eV": {"r²SCAN+rVV10": {"Cu": -2.8}}}, "free_atom": {"moment_muB": {"r²SCAN+rVV10": 1.0, "PBEsol": 1.0, "RPBE": 1.0}}, "notes_on_the_results": {"doubts": ["At the lowest site one of the slab's atoms has moved by 1.3 Å, so the adatom is partly embedded or the surface has buckled under it."]}, "run_times": ["r²SCAN+rVV10 relaxation of a bulk metal in the DFT code (1 atoms): 8 s on 8 vCPUs (AMD EPYC).", "r²SCAN+rVV10 relaxation of a clean slab (80 atoms): 387 s on 16 vCPUs (AMD EPYC).", "search for sites and paths on the learned potential PET-MAD-S v1.6.0 (81 atoms): 394 s on 8 vCPUs (AMD EPYC).", "r²SCAN+rVV10 single points that steer the search in the DFT code, 12 runs (81 atoms): 32 to 188 s each on 16 vCPUs (AMD EPYC).", "search for sites and paths on the learned potential PET-OMAD-S v1.0.0, corrected to the DFT points so far, 5 runs (81 atoms): 858 to 2,139 s each on 8 vCPUs (AMD EPYC).", "r²SCAN+rVV10 points that settle a minimum, and its search for lower states, in the DFT code, 4 runs (81 atoms): 378 to 647 s each on 16 vCPUs (AMD EPYC).", "r²SCAN+rVV10 points that settle a saddle, and its search for lower states, in the DFT code, 3 runs (81 atoms): 438 to 605 s each on 16 vCPUs (AMD EPYC).", "r²SCAN+rVV10 single point of a clean slab, with the search for lower states, in the DFT code (80 atoms): 471 s on 16 vCPUs (AMD EPYC).", "r²SCAN+rVV10 states of a free atom in the DFT code (1 atoms): 31 s on 8 vCPUs (AMD EPYC).", "r²SCAN+rVV10 single points for the adatom's vibrations in the DFT code, 2 runs (81 atoms): 270 to 281 s each on 16 vCPUs (AMD EPYC).", "PBEsol relaxation of a bulk metal in the DFT code (1 atoms): 7 s on 8 vCPUs (AMD EPYC).", "PBEsol relaxation of a clean slab, 2 runs (80 atoms): 23 to 339 s each on 16 vCPUs (AMD EPYC).", "PBEsol single point of a clean slab, with the search for lower states, in the DFT code (80 atoms): 377 s on 16 vCPUs (AMD EPYC).", "PBEsol states of a free atom in the DFT code (1 atoms): 11 s on 8 vCPUs (AMD EPYC).", "PBEsol points that settle a minimum, and its search for lower states, in the DFT code, 2 runs (81 atoms): 301 to 350 s each on 16 vCPUs (AMD EPYC).", "PBEsol points that settle a saddle, and its search for lower states, in the DFT code, 2 runs (81 atoms): 290 to 312 s each on 16 vCPUs (AMD EPYC).", "RPBE relaxation of a bulk metal in the DFT code (1 atoms): 6 s on 8 vCPUs (AMD EPYC).", "RPBE relaxation of a clean slab, 2 runs (80 atoms): 32 to 353 s each on 16 vCPUs (AMD EPYC).", "RPBE single point of a clean slab, with the search for lower states, in the DFT code (80 atoms): 289 s on 16 vCPUs (AMD EPYC).", "RPBE states of a free atom in the DFT code (1 atoms): 11 s on 8 vCPUs (AMD EPYC).", "RPBE points that settle a minimum, and its search for lower states, in the DFT code, 2 runs (81 atoms): 262 to 391 s each on 16 vCPUs (AMD EPYC).", "RPBE points that settle a saddle, and its search for lower states, in the DFT code, 2 runs (81 atoms): 356 to 417 s each on 16 vCPUs (AMD EPYC).", "search for sites and paths on the learned potential PET-OMAD-S v1.0.0, corrected to the DFT points so far, 4 runs (81 atoms): 612 to 1,061 s each on 16 vCPUs (AMD EPYC, Intel Xeon).", "r²SCAN+rVV10 points that settle a minimum, and its search for lower states, in the DFT code (81 atoms): 36 s on one H100.", "r²SCAN+rVV10 points that settle a saddle, and its search for lower states, in the DFT code (81 atoms): 51 s on one H100.", "PBEsol points that settle a saddle, and its search for lower states, in the DFT code (81 atoms): 35 s on one H100.", "RPBE points that settle a saddle, and its search for lower states, in the DFT code (81 atoms): 27 s on one H100."]}